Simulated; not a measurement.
{"formula": "Y2Co2Ga", "space_group": "Cmmm", "property": "electric field gradients and quadrupole couplings", "method": {"name": "r²SCAN", "program": "dft", "known_error": "In our tests on 74 crystals, none a known magnet or with a U, 83 quadrupole couplings lay typically 10% from the measured ones, but small ones can be far off, and in four salts with nearly degenerate d orbitals Fe's Mössbauer splittings were mostly 1.6 to 3 times too large."}, "notes": ["The gradients are for atoms at rest. Vzz is the tensor's principal value of largest size. A coupling is the size of eQVzz/h, for the isotope's tabulated quadrupole moment Q (Stone, IAEA, INDC(NDS)-0833, 2021).", "The gradients are those of the magnetic state, whose order, uneven filling of the orbitals or slight distortion can give a site a gradient or an asymmetry that the structure's symmetry forbids. Where it makes a site's atoms differ, the largest is given. An NQR line leaves out the hyperfine field of that order, which would split it.", "The remaining notes are on the crystal's structure and ground state.", "r²SCAN puts the magnetic metals Cr, Fe and Co too low in energy beside many of their compounds, so one that has been made can seem unstable, most of all where that element is among its competing phases.", "r²SCAN can give a metal moments that are too large, or that the real one lacks, and can choose the wrong order."], "caution": "Some of these results are doubtful; see the notes after them.", "values": {"sites": {"Y": {"Vzz_1e21_V_per_m2": -3.07, "asymmetry": 0.89}, "Co": {"Vzz_1e21_V_per_m2": -3.8, "asymmetry": 0.79, "isotope": "59Co", "quadrupole_coupling_size_MHz": 38.6, "highest_NQR_line_MHz": 7.71}, "Ga": {"Vzz_1e21_V_per_m2": -5.86, "asymmetry": 0.41, "Vzz_axis": "along b (towards a neighbouring Co)", "isotope": "69Ga", "quadrupole_coupling_size_MHz": 24.2, "highest_NQR_line_MHz": 12.4}}}, "structure": {"cell": {"a": 3.755, "b": 13.239, "c": 3.934}, "sites": [["Y", "4i", 0, 0.1296, 0], ["Co", "4j", 0, 0.2945, 0.5], ["Ga", "2c", 0.5, 0, 0.5]], "relaxed_in": "r²SCAN", "starting_structure": "a calculated one from the Alexandria database"}, "ground_state": {"method": "r²SCAN", "program": "dft", "energy_above_hull_meV_per_atom": 76, "magnetic_order": "antiferromagnetic"}, "notes_on_the_results": {"notes": ["By Löwdin's projections, Ga's p orbital along the axis of Vzz holds 0.93 electrons, and the two across it 0.81 each on average. These counts move charge from anions to cations, so they compare only between sites with like neighbours, and to about 0.03 electron. In our tests an imbalance of under 0.2 electron followed the gradient poorly.", "At Y and Co, a coarser mesh of k-points may change the gradient by up to a quarter, or by 0.04 × 10²¹ V/m² where it is small.", "Where the asymmetry is near 1, Vzz's sign and axis say little.", "The remaining notes are on the crystal's structure and ground state.", "Another structure of this formula, one from the Materials Project in space group Immm, lies 5 meV per atom below the crystal."]}, "run_times": {"this_property": ["r²SCAN single point with electric field gradients, 2 runs (10 atoms, spin-polarised): 61 s (1,120 k-points) and 2.6 min (2,400 k-points) on 16 vCPUs (Intel Xeon).", "r²SCAN single point (10 atoms, 540 k-points, spin-polarised): 25 s on 16 vCPUs (Intel Xeon).", "Together these used 65 vCPU-minutes."]}}